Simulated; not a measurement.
{"step": "IrH* + H* → Ir* + H2*", "face": "Ir(111)", "about": "Part of a network of reactions for the thermal atomic layer deposition of Ir on itself. The slab was cut from the crystal at rev-vdW-DF2's lattice (a = 3.859 Å), and is 11.1 Å thick, with its lowest 67% of atoms held. In rev-vdW-DF2's tests of this slab with Cl, CO and an adatom, a finer k-mesh than the energies' moved an energy of adsorption by up to 0.02 eV (1.0%), a wider cell (where the site was the same) by 0.05 eV (2.3%), and more held layers by 0.06 eV (2.9%), where the percentages are of those energies' mean size.", "method": "Plane-wave PAW DFT in our DFT code. rev-vdW-DF2 made the structures and vibrations, from starts that learned potentials proposed, and r²SCAN+rVV10, optB88-vdW and RPBE are single points on those structures. optB88-vdW is close kin to rev-vdW-DF2, so their agreement shows little, and RPBE has no dispersion, so it binds large fragments too weakly. A star marks what is adsorbed. Each fragment is alone in its cell on a clean face, where a film that grows is crowded and rough. Energies are electronic, with no zero-point energy unless they say so. The slab is Ir96, with its lowest 64 atoms held, in a cell of 1.03 nm² by 27.5 Å, with a dipole correction. Its k-mesh is 2×2 shifted for structures and 3×3 shifted for energies, which are extrapolated from a Gaussian smearing of 0.2 eV. Each energy had a search for lower electronic states. rev-vdW-DF2's also tested for a magnet, and the other methods have spin only where it found one. Wavenumbers are with the slab held still, so by the reduced mass the stretch of a bond to one of its atoms is too low, by up to about half where that atom is much the lighter. Reactants and products are each at their lowest found, and apart, from runs that aren't among those timed here. For a metal complex that any cycle doses, a whole silane, H2, O2, O3 and N2O, that is only among the forms in which it lands from the gas. Atoms count as bonded within 1.22 times the sum of their covalent radii plus 0.1 Å, and hollows of different stacking aren't told apart.", "search": "The learned potential PET-MAD began 36 scans and 80 guesses with the bonds half made, and refined the lowest. DFT tried 1 of the lowest paths, and a lower one may exist. Moves between sites and conformers are taken to be faster than the step. One calculator jumped between all these structures, which is the likely cause of any warning on its trajectory's energy.", "known_errors": ["Against 15 barriers of small molecules on Ru, Rh, Ir and NiAl, derived from measurements (three are those of functionals that match molecular beams, one of them RPBE), the mean absolute error was 0.41 eV (46% of the mean size) in rev-vdW-DF2, 0.50 (55%) in r²SCAN+rVV10, 0.35 (39%) in optB88-vdW and 0.16 (18%) in RPBE. On average rev-vdW-DF2 put the 7 from the gas 0.56 eV (77%) too low, the 5 splittings on the surface 0.29 eV (31%) too low and the 3 recombinations 0.28 eV (22%) too high. In rev-vdW-DF2, 29 differences between them of over 0.2 eV (0.87 on average) were 58% off, and 86% had the right sign. So rev-vdW-DF2 missed our pass mark (0.2 eV and 25%, with differences under 50% off and 85% right in sign). RPBE met it. Trends between faces are barely tested. No measured case had a halogen, a precursor or a large ligand, or was on Mo or a silicide.", "In all 26 whole reactions that were checked against tabulated enthalpies (of metal halides, carbonyls and RuO₄), all four methods put the way from the gaseous precursor to the film too far uphill, by a mean 1.6 to 1.9 eV a molecule (47% to 57% of the mean size). Their spread doesn't show this error, and how it's shared among the steps is unknown.", "A random 162 steps were searched again on PET-MAD alone, about three times as hard and from another seed. In rev-vdW-DF2 its top was over 0.1 eV lower (about 14% of a typical barrier) in 24, and that much higher in 11. Only 10 of the lower ones were converged saddles that lead to the products, and those were at most 0.5 eV lower.", "As a test of the program alone, VASP made r²SCAN+rVV10 single points on the same structures for 1099 steps of smaller fragments without spin. Its barriers differed from our DFT code's by a mean 0.004 eV (0.6% of their mean size), and by at most 0.03."], "outcome": "On the lowest proposed path DFT found no saddle, and its products relaxed straight back to the reactants. The path may rise further, so the barrier is a lower bound for it. The top is no stationary point: DFT relaxed it with its reacting coordinates held where PET-MAD's path was highest, and with springs on any other bond within the adsorbate that was about to part.", "reaction_energy_eV": {"rev-vdW-DF2": 1.02, "r²SCAN+rVV10": 1.26, "optB88-vdW": 0.94, "RPBE": 0.89, "range": "0.37 eV, 36% of their mean size (0.32 eV without RPBE)", "signs": "agree"}, "in_rev-vdW-DF2": {"apart": {"IrH*": "Ir to 3 Ir", "H*": "H to 1 Ir", "Ir*": "Ir to 3 Ir", "H2*": "no bond to the slab"}, "along_the_path": {"before": {"eV_against_the_top_on_the_structures_mesh": -0.94, "parting_Ir1–H2_Å": 1.59, "forming_H2–H3_Å": 1.86, "bonded": "Ir to 3 Ir"}, "top": {"eV_against_the_top_on_the_structures_mesh": 0.0, "parting_Ir1–H2_Å": 3.32, "forming_H2–H3_Å": 0.73, "bonded": "Ir to 3 Ir"}}, "at_the_top": {"bonds_to_the_slab_Å": {"Ir1–Ir(s)": [2.44, 2.45, 2.46]}, "own_bonds_Å": {"H2–H3": 0.73}, "bader_charge_e": -0.05, "bader_charges_e": {"Ir1": -0.05, "H2": 0.01, "H3": -0.01}, "work_function_eV": {"clean": 5.75, "with_it": 5.18}, "d_band_centre_of_the_bonded_atoms_when_clean_eV": -2.13, "largest_move_of_a_slab_atom_Å": 0.16, "wavenumbers_cm-1": "852i 822i 94i 90 93 105 124 158 4601", "structure_Å": "Ir1 0.00 0.00 1.83; H2 -0.13 -2.27 4.24; H3 -0.59 -2.17 3.68; Ir(s) -1.49 -0.85 0.08; Ir(s) 1.48 -0.86 0.08; Ir(s) -0.02 1.71 0.08"}}, "notes": ["In r²SCAN+rVV10 the top lies below the reactants or the products, so the barrier is only the rise to the higher of those."], "run_times": ["a search for a fragment's poses with the learned potential PET-MAD (98 atoms): 198 s on 16 vCPUs (AMD EPYC).", "a search for a step's saddles with the learned potential PET-MAD (99 atoms): 1,478 s on 16 vCPUs (AMD EPYC).", "rev-vdW-DF2 search for a saddle and its ends in our DFT code, with the learned potential PET-MAD choosing the steps (99 atoms): 1,748 s on 16 vCPUs (AMD EPYC).", "rev-vdW-DF2 relaxation of a slab in our DFT code (96 atoms): 58 s on 16 vCPUs (AMD EPYC).", "rev-vdW-DF2 single point on a slab in our DFT code, with a search for lower electronic states, 3 runs (96 to 99 atoms): 30 to 895 s each on 16 vCPUs (AMD EPYC).", "r²SCAN+rVV10 single point on a slab in our DFT code, with a search for lower electronic states, 2 runs (96 to 99 atoms): 206 to 393 s each on 16 vCPUs (AMD EPYC).", "optB88-vdW single point on a slab in our DFT code, with a search for lower electronic states, 2 runs (96 to 99 atoms): 52 to 93 s each on 16 vCPUs (AMD EPYC).", "RPBE single point on a slab in our DFT code, with a search for lower electronic states, 2 runs (96 to 99 atoms): 39 to 64 s each on 16 vCPUs (AMD EPYC).", "rev-vdW-DF2 force constants of an adsorbate by finite differences in our DFT code (99 atoms): 572 s on 16 vCPUs (AMD EPYC)."]}